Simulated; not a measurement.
{"formula": "Na6CoF8", "space_group": "Fm-3m", "property": "Bader charges", "method": {"name": "r²SCAN+U (U = 2.3 eV on Co), with Bader's analysis of the density", "program": "our DFT code", "known_error": "In our tests on over 100 crystals, our DFT code's and VASP's mean charges of an element differed by 0.01 e in the median, and by about 0.3 e at most, in perchlorates, where our DFT code's match a calculation with all the electrons."}, "notes": ["A Bader charge is not an oxidation state: in a salt it's usually smaller, and in an alloy it also counts how the atoms share the space.", "Our own script averages the atoms' charges, and gives any maximum of the density on a bond between two like atoms of a non-metal or metalloid to those atoms.", "The remaining notes are on the crystal's structure and ground state.", "In our tests on five chlorides and bromides, the gap in r²SCAN with a U was up to 1.5 eV too narrow. We have tested no fluoride, whose gap may be several eV too narrow.", "r²SCAN+U can choose the wrong magnetic order, or give one to a crystal that really has none."], "caution": "The crystal's structure or ground state is in some doubt; see the notes after the results.", "structure": {"cell": {"a": 9.17}, "sites": [["Na", "24d", 0, 0.25, 0.25], ["Co", "4a", 0, 0, 0], ["F", "8c", 0.25, 0.25, 0.25], ["F", "24e", 0.2232, 0, 0]], "relaxed_in": "r²SCAN+U (U = 2.3 eV on Co)", "starting_structure": "a calculated one, made by putting other elements into a structure from the Materials Project or the Crystallography Open Database and relaxing it with the learned potential PET-OMat"}, "values": {"mean_charges_e": {"Na": 0.9, "Co": 1.5, "F": -0.86}, "mean_basin_volumes_Å3": {"Na": 8.0, "Co": 9.1, "F": 16.5}}, "ground_state": {"method": "r²SCAN+U", "program": "our DFT code", "energy_above_hull_meV_per_atom": 5, "magnetic_order": "ferromagnetic", "kind_of_order_is_decided_in_this_method": false}, "notes_on_the_results": {"notes": ["The remaining notes are on the crystal's structure and ground state.", "The magnetic order is undecided, since the lowest states are too close to rank with confidence."]}, "run_times": {"this_property": ["Our DFT code, r²SCAN+U single point with Bader charges (15 atoms, 6×6×6 k-mesh, spin-polarised): 26 s on 4 vCPUs (AMD EPYC)."]}}